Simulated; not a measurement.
{"formula": "CrIr", "space_group": "Pmma", "property": "magnetic moments under pressure", "method": {"name": "r²SCAN, from cells of slightly less and more volume with the shape and atoms relaxed, at 0 K", "program": "dft", "known_error": "In our tests of r²SCAN on three strongly magnetic metals, the net moment's fall with pressure was within 12% of the measured one in two of them, but three times too small in YFe₂, and in 29 crystals whose d ln m/d ln V was 1 or more, another meta-GGA found no magnetic order in half, and typically differed by a factor of two in the rest."}, "notes": ["r²SCAN can give V, Cr or Mn moments that are too large, or that the real metal lacks, and may then make it far too soft. In one test, on ten metals in which a third or more of the atoms were of those elements and had at least 1 μB, three bulk moduli were 24 to 43% below the measured ones, and the rest within 18%.", "The values leave out spin–orbit coupling.", "The remaining notes are on the crystal's structure and ground state.", "A non-collinear magnetic order, of which none was calculated, may be lower.", "r²SCAN can give a metal moments that are too large, or that the real one lacks, and can choose the wrong order."], "caution": "The crystal's structure or ground state is in some doubt; see the notes after the results.", "structure": {"cell": {"a": 4.289, "b": 2.731, "c": 4.594}, "sites": [["Cr", "2e", 0.25, 0, 0.1742], ["Ir", "2f", 0.25, 0.5, 0.6834]], "relaxed_in": "r²SCAN", "starting_structure": "a calculated one from the Open Quantum Materials Database"}, "values": {"log_moment_slope_with_log_volume": 1.99, "hydrostatic_bulk_modulus_GPa": 231}, "ground_state": {"method": "r²SCAN", "program": "dft", "energy_above_hull_meV_per_atom": 0, "magnetic_order": "antiferromagnetic"}, "notes_on_the_results": {"notes": ["With 2% less and more volume (steps of 0.02 in ln V), and the shape and atoms relaxed, in the same magnetic order, the pressure changes by +4.87 and −4.39 GPa, which is a bulk modulus of 231 GPa. Each 1% of volume changes a by 0.33%, b by 0.35% and c by 0.32%.", "The integral of the spin density's size, which is 1.40 μB per atom, changes by −4.04% when squeezed and by +3.91% when stretched, so d ln m/d ln V is 1.99.", "The remaining notes are on the crystal's structure and ground state.", "Learned potentials relaxed some other structures of this formula and put them higher, and DFT didn't calculate them, so one may still be lower.", "In its magnetic order, a distortion shifts atoms by up to 0.02 Å, which is averaged out in the structure that is given."]}, "run_times": {"this_property": ["r²SCAN relaxation in a fixed cell, 7 runs (8 atoms, 810 k-points, spin-polarised): from 17 s (1 step) to 55 s (4 steps) on 16 vCPUs (AMD EPYC), summing to 4.5 min."]}}